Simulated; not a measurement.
{"formula": "Cu4Ag2Au5", "space_group": "C2/m", "property": "electric field gradients and quadrupole couplings", "method": {"name": "r²SCAN", "program": "dft", "known_error": "These runs use's own PAW data, which differ from the ground state's."}, "notes": ["The gradients are for atoms at rest. Vzz is the tensor's principal value of largest size. A coupling is the size of eQVzz/h, for the isotope's tabulated quadrupole moment Q (Stone, IAEA, INDC(NDS)-0833, 2021). A site's number counts its element's sites in the structure's order.", "Spin–orbit coupling is left out, which can move the gradients at and beside Au. In our tests it moved some heavy elements' by next to nothing, and Bi's in Bi₂Se₃ by over half."], "caution": "Some of these results are doubtful; see the notes after them.", "values": {"sites": {"Cu1": {"Vzz_1e21_V_per_m2": 1.5, "asymmetry": 0.26, "isotope": "63Cu", "quadrupole_coupling_size_MHz": 8.0, "highest_NQR_line_MHz": 4.05}, "Cu2": {"Vzz_1e21_V_per_m2": null}, "Ag": {"Vzz_1e21_V_per_m2": -2.1, "asymmetry": 0.38}, "Au1": {"Vzz_1e21_V_per_m2": 7.05, "asymmetry": 0.28, "Vzz_axis": "along c", "isotope": "197Au", "quadrupole_coupling_size_MHz": 93.3, "highest_NQR_line_MHz": 47.2}, "Au2": {"Vzz_1e21_V_per_m2": -1.92, "asymmetry": 0.99, "isotope": "197Au", "quadrupole_coupling_size_MHz": 25.4, "highest_NQR_line_MHz": 14.6}, "Au3": {"Vzz_1e21_V_per_m2": 3.29, "asymmetry": 0.45, "Vzz_axis": "at 49° to its shortest bond (to Cu)", "isotope": "197Au", "quadrupole_coupling_size_MHz": 43.5, "highest_NQR_line_MHz": 22.5}}}, "structure": {"cell": {"a": 9.055, "b": 4.026, "c": 9.486, "beta": 101.96}, "sites": [["Cu", "4i", 0.1917, 0, 0.2719], ["Cu", "4i", 0.4501, 0, 0.1762], ["Ag", "4i", 0.0803, 0, 0.644], ["Au", "2a", 0, 0, 0], ["Au", "4i", 0.2803, 0, 0.902], ["Au", "4i", 0.3608, 0, 0.5587]], "relaxed_in": "r²SCAN", "starting_structure": "a calculated one from the Alexandria database"}, "ground_state": {"method": "r²SCAN", "program": "dft", "energy_above_hull_meV_per_atom": 54, "magnetic_order": "none"}, "notes_on_the_results": {"notes": ["In 10²¹ V/m², Vzz comes out as −0.36 (asymmetry 0.12) at Cu2. That isn't given as a value, since it changes much with the k-points.", "At Au2, a coarser mesh of k-points changes the gradient by 22%.", "At Au3, a coarser mesh of k-points changes the gradient by 8%.", "By Löwdin's projections in the DFT code, Au1's d orbitals hold 9.77 electrons, and dxy + dx²−y² − (dxz + dyz)/2 − dz² is −0.01, with z along the axis of Vzz; Au2's d orbitals hold 9.77 electrons, and dxy + dx²−y² − (dxz + dyz)/2 − dz² is 0.00, with z along the axis of Vzz; Au3's d orbitals hold 9.79 electrons, and dxy + dx²−y² − (dxz + dyz)/2 − dz² is 0.00, with z along the axis of Vzz. These counts move charge from anions to cations, so they compare only between sites with like neighbours, and to about 0.03 electron. A positive imbalance makes Vzz more positive, but uneven p orbitals, which aren't counted, often outweigh it.", "The gradient at Au1, Au2 and Au3 is less sure than the known error says. Those of linear gold(I) were 11 to 38% too small, and those of square-planar gold(III) up to 1.9 mm/s off, most of all where the measured one is near zero.", "At Cu1 and Ag, a coarser mesh of k-points may change the gradient by up to a quarter, or by 0.04 × 10²¹ V/m² where it is small.", "Where the asymmetry is near 1, Vzz's sign and axis say little."]}, "run_times": {"this_property": ["r²SCAN single point with electric field gradients (11 atoms, 1,152 k-points): 30 s on 16 vCPUs (Intel Xeon).", "r²SCAN single point with electric field gradients on a coarser k-mesh as a check (11 atoms, 576 k-points): 84 s on 4 vCPUs (Intel Xeon).", "r²SCAN single point (11 atoms, 576 k-points): 17 s on 16 vCPUs (AMD EPYC).", "Together these used 18 vCPU-minutes."]}}